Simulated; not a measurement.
{"formula": "Cu2Fe2Br7", "space_group": "C2/c", "property": "relaxed structure and formation energy", "method": {"name": "r²SCAN+U+rVV10 (U = 2.5 eV on Fe)", "program": "dft", "known_error": "On oxides and halides with a U in our tests, it missed measured formation enthalpies by 0.03 eV per atom and volumes by 2% on average. Its competing phases and elements may have used any of our builds. Put on one zero, their energies agreed within 0.13 meV per atom in nine of ten, but about one magnetic run in fifty ended in another state."}, "notes": ["The hull is built from a list of measured and predicted phases of these elements, in the same method. Most of those were relaxed by a learned potential and then loosely by DFT, which in a few left the potential's cell as it was.", "The energies of the metals with a U, and of O₂, F₂ and Cl₂, each have a shift that is fitted to measured formation enthalpies.", "A label such as Br1 counts that element's sites, in the structure's order.", "The formation energy is relative to fcc Cu, Fe's fitted energy and solid Br₂.", "r²SCAN binds monovalent Cu in halides too weakly against divalent Cu and the metal, by 0.3 to 0.5 eV for each Cu atom in our tests against measurement. So it makes the real CuCl, CuBr and CuI unstable, and halides with less Cu too stable.", "In our tests on five chlorides and bromides, the gap in r²SCAN with a U was up to 1.5 eV too narrow.", "r²SCAN+U+rVV10 can choose the wrong magnetic order, or give one to a crystal that really has none."], "caution": "Some of these results are doubtful; see the notes after them.", "structure": {"cell": {"a": 9.658, "b": 10.739, "c": 12.989, "beta": 108.08}, "sites": [["Cu", "8f", 0.0583, 0.1551, 0.1652], ["Fe", "8f", 0.1927, 0.4783, 0.2047], ["Br", "4e", 0, 0.5974, 0.25], ["Br", "8f", 0.1122, 0.3243, 0.064], ["Br", "8f", 0.1048, 0.0587, 0.6329], ["Br", "8f", 0.2001, 0.163, 0.3653]], "relaxed_in": "r²SCAN+U+rVV10 (U = 2.5 eV on Fe)", "before_relaxation": {"source": "a calculated one from the Alexandria database", "space_group": "C2/c", "cell": {"a": 9.901, "b": 11.037, "c": 14.685, "beta": 109.33}, "sites": [["Cu", "8f", 0.0658, 0.1195, 0.1853], ["Fe", "8f", 0.1927, 0.4674, 0.2202], ["Br", "4e", 0, 0.5839, 0.25], ["Br", "8f", 0.1106, 0.3049, 0.109], ["Br", "8f", 0.1303, 0.0695, 0.6267], ["Br", "8f", 0.2042, 0.118, 0.362]]}}, "values": {"formation_energy_eV_per_atom": -0.539, "energy_above_hull_meV_per_atom": 104, "band_gap_eV": 0.15, "gap_is_direct": false, "least_direct_gap_eV": 0.32, "density_g_per_cm3": 4.14, "volume_Å3_per_atom": 29.1, "magnetic_order": "antiferromagnetic", "kind_of_order_is_decided_in_this_method": true, "net_moment_μB_per_formula_unit": 0.0, "dimensions_of_bonding": 2, "is_polar": false, "nearest_neighbours_Å": {"Cu–Br": 2.39, "Fe–Br": 2.41}, "neighbours": {"Cu": "4 Br (1 at 2.39, 2 at 2.40 and 1 at 2.54 Å) and 1 Cu at 2.77 Å [CuBr₄ tetrahedron, angles 98 to 123°]", "Fe": "4 Br at 2.41 to 2.53 Å [FeBr₄, with angles of 96 to 122°]", "Br1": "2 Fe at 2.47 Å (118° apart)", "Br2": "1 Cu at 2.39 Å and 1 Fe at 2.41 Å (Cu–Br–Fe 100°)", "Br3": "1 Cu at 2.40 Å and 1 Fe at 2.42 Å (Cu–Br–Fe 81°)", "Br4": "2 Cu at 2.40 and 2.54 Å and 1 Fe at 2.53 Å"}, "shortest_distances_of_other_pairs_Å": {"Cu–Fe": 3.12}, "lowest_mixture_of_other_formulas": [{"formula": "FeBr2", "space_group": "P-3m1", "share_of_atoms": 0.545, "formation_energy_eV_per_atom": -0.838, "structure_is_from": "the Materials Project"}, {"formula": "Cu3Br4", "space_group": "P-43m", "share_of_atoms": 0.318, "formation_energy_eV_per_atom": -0.405, "structure_is_from": "OQMD"}, {"formula": "CuBr2", "space_group": "C2/m", "share_of_atoms": 0.136, "formation_energy_eV_per_atom": -0.422, "structure_is_from": "the Materials Project"}], "energy_above_that_mixture_meV_per_atom": 104}, "notes_on_the_results": {"notes": ["DFT reaches this structure both by itself and after a learned potential has taken the relaxation's first steps. No distortion of lower symmetry was looked for, except any that an order of spins or orbitals brings, so the crystal may be unstable against one.", "The crystal's relaxation moved far from the starting structure.", "Through its 4 Br, Cu shares edges with 1 Cu and 1 Fe, and corners with 2 Fe. Through its 4 Br, Fe shares an edge with 1 Cu, and corners with 2 Cu and 1 Fe (Fe–Br–Fe 118°).", "The strongest bonds, judged by their lengths, form layers, and the shortest contact between those is Br–Br at 3.64 Å.", "Occupations of the d shells' natural orbitals, out of 1 for each spin, with U = 2.5 eV on Fe: Fe, majority 1.00 × 5 and minority 0.92, 0.13, 0.11, 0.07, 0.05.", "The electrons with a U may settle in several states, and this is the lowest that a search found in this cell.", "The band gap is indirect, from the zone-boundary point k = (0, 0, 0.5) to the zone-boundary point k = (0, 1, 0.5). The least direct gap lies at the zone-boundary point k = (0, 1, 0.5). Here k is in the reciprocal axes of the conventional cell."]}, "run_times": {"relaxation_and_ground_state": ["The learned potential PET-OMat, first guess at the structure, which DFT may not use (22 atoms): 7 s on 4 vCPUs (AMD EPYC).", "r²SCAN+U+rVV10 single point, 25 runs: from 11 s (22 atoms, 24 k-points, spin-polarised, light settings) to 94 s (22 atoms, 18 k-points, spin-polarised) on 16 vCPUs (Intel Xeon), summing to 13 min.", "r²SCAN+U+rVV10 single point, 2 runs (22 atoms, 9 k-points, spin-polarised, light settings): 20 to 31 s each on 4 vCPUs (Intel Xeon).", "r²SCAN+U+rVV10 search for the lowest filling of the orbitals, 3 runs (22 atoms, spin-polarised, light settings): from 2.5 min (9 k-points) to 22 min (4 k-points) on 4 vCPUs (Intel Xeon), summing to 40 min.", "r²SCAN+U+rVV10 relaxation, 6 runs (22 atoms, spin-polarised): from 14 s (18 k-points, 2 steps) to 2.0 min (30 k-points, 11 steps) on 16 vCPUs, summing to 5.6 min.", "r²SCAN+U+rVV10 single point, 2 runs (spin-polarised, light settings): 82 s (22 atoms, 30 k-points) and 3.9 min (44 atoms, 16 k-points) on 16 vCPUs (Intel Xeon).", "r²SCAN+U+rVV10 single point with band energies, 3 runs (22 atoms, 60 k-points, spin-polarised): from 51 s (bands at 10 k-points) to 91 s (bands at 90 k-points) on 16 vCPUs (Intel Xeon), summing to 3.4 min.", "Together these used 10 vCPU-hours."]}}